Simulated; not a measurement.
{"series": "the step X–H → bare X + H on a nearby anion (X is the site's own atom), at the dangling bonds in a stack of HfO₂/SiO₂ on Si(001)", "what_changes": "the site", "about": "These values are gathered from the members' own records, and the series may have further members that aren't given here. A pair of members is compared in the methods that have both. The methods disagree on it if two put it in opposite orders, each by more than any stated margin, and it's otherwise too close to tell if one is within that margin. Signs are counted likewise. A percentage is null where the mean size is within the margin. Agreement between methods doesn't show that they're right.", "quantities": [{"quantity": "the barrier from the start, in eV", "methods_and_checks": ["Plane-wave PAW DFT, with waves that fade out about a cutoff of 510 eV and end at 561, the one k-point (¼, ¼, ¼) and 0.01 eV of Gaussian smearing. A learned potential proposed each route, and r²SCAN and HSE06 each relaxed its ends and its elastic band, unless a member's note says otherwise. The other hybrids are single points on HSE06's path, and the other functionals on r²SCAN's. Each member has its own lowest route, so the partner atoms can differ, as well as what the series changes. A route has a start and an end. Each is this route's own local minimum, with the reactants or the products side by side, and their lowest form can lie well under it. Against 10 measured activation energies of H₂'s reaction with dangling bonds and of the H's loss, with zero-point terms, HSE06 was 0.35 eV off on average (16% of their size). That missed our marks, but beat predicting no change between like cases. The others' mean misses were: HISS 0.36 eV (17%), r²SCAN 0.39 eV (18%). At the Si and Ge of a channel, its barriers counted from H₂ in the gas were on average 0.33 eV too low (21%), and its energies to free an H atom 0.48 eV too high (18%). Some of the measured barriers count from H₂ dissolved in the oxide, which could move that first error by 0.1 eV (6%) either way. Those are all in Si, SiGe, SiC or SiO₂, and no other material's, passivant's or step's energy was checked."], "members": [{"member": "a dangling bond on Si, backed by three Si, at H116, 0.6 Å into the Si from interface 4, the lower (001) face of Si under SiO₂", "note": "In r²SCAN another route's end, with the products placed otherwise, lies 0.39 eV under this one's, so the barrier from there is that much higher.", "HSE06": 2.22, "HISS": 2.43, "r²SCAN": 2.28, "RPBE": 2.06}, {"member": "a dangling bond on Si, backed by two Si and one O, at H102, 0.6 Å into the Si from interface 1, the upper (001) face of Si under SiO₂", "note": "In r²SCAN another route's end, with the products placed otherwise, lies 0.75 eV under this one's, so the barrier from there is that much higher.", "HSE06": 3.28, "HISS": 3.52, "r²SCAN": 3.32, "RPBE": 3.05}, {"member": "a dangling bond on Si, backed by two Si and one O, at H114, 0.5 Å into the Si from interface 4, the lower (001) face of Si under SiO₂", "note": "In r²SCAN the end lies under 0.03 eV below the top, and so is hardly a minimum. In r²SCAN another route's end, with the products placed otherwise, lies 0.60 eV under this one's, so the barrier from there is that much higher.", "HSE06": 2.64, "HISS": 2.93, "r²SCAN": 2.64, "RPBE": 2.34}], "agreement": {"margin": 0.05, "all methods": {"on_each_member's_sign": {"agree": 3, "disagree": 0}, "on_each_pair's_order": {"agree": 3, "disagree": 0}}, "HISS against HSE06": {"on_each_member's_sign": {"agree": 3, "disagree": 0}, "on_each_pair's_order": {"agree": 3, "disagree": 0}, "mean_difference": 0.247, "mean_absolute_difference_as_percent_of_the_mean_size": 9.1, "mean_absolute_difference_in_changes_between_members_as_percent_of_their_mean_size": 7.5}, "r²SCAN against HSE06": {"on_each_member's_sign": {"agree": 3, "disagree": 0}, "on_each_pair's_order": {"agree": 3, "disagree": 0}, "mean_difference": 0.0333, "mean_absolute_difference_as_percent_of_the_mean_size": 1.2, "mean_absolute_difference_in_changes_between_members_as_percent_of_their_mean_size": 5.7}, "RPBE against HSE06": {"on_each_member's_sign": {"agree": 3, "disagree": 0}, "on_each_pair's_order": {"agree": 3, "disagree": 0}, "mean_difference": -0.23, "mean_absolute_difference_as_percent_of_the_mean_size": 8.5, "mean_absolute_difference_in_changes_between_members_as_percent_of_their_mean_size": 13.2}}}, {"quantity": "the reverse barrier, in eV", "methods_and_checks": ["Plane-wave PAW DFT, with waves that fade out about a cutoff of 510 eV and end at 561, the one k-point (¼, ¼, ¼) and 0.01 eV of Gaussian smearing. A learned potential proposed each route, and r²SCAN and HSE06 each relaxed its ends and its elastic band, unless a member's note says otherwise. The other hybrids are single points on HSE06's path, and the other functionals on r²SCAN's. Each member has its own lowest route, so the partner atoms can differ, as well as what the series changes. A route has a start and an end. Each is this route's own local minimum, with the reactants or the products side by side, and their lowest form can lie well under it. Against 10 measured activation energies of H₂'s reaction with dangling bonds and of the H's loss, with zero-point terms, HSE06 was 0.35 eV off on average (16% of their size). That missed our marks, but beat predicting no change between like cases. The others' mean misses were: HISS 0.36 eV (17%), r²SCAN 0.39 eV (18%). At the Si and Ge of a channel, its barriers counted from H₂ in the gas were on average 0.33 eV too low (21%), and its energies to free an H atom 0.48 eV too high (18%). Some of the measured barriers count from H₂ dissolved in the oxide, which could move that first error by 0.1 eV (6%) either way. Those are all in Si, SiGe, SiC or SiO₂, and no other material's, passivant's or step's energy was checked."], "members": [{"member": "a dangling bond on Si, backed by three Si, at H116, 0.6 Å into the Si from interface 4, the lower (001) face of Si under SiO₂", "note": "In r²SCAN another route's end, with the products placed otherwise, lies 0.39 eV under this one's, so the barrier from there is that much higher.", "HSE06": 0.18, "HISS": 0.16, "r²SCAN": 0.18, "RPBE": 0.17}, {"member": "a dangling bond on Si, backed by two Si and one O, at H102, 0.6 Å into the Si from interface 1, the upper (001) face of Si under SiO₂", "note": "In r²SCAN another route's end, with the products placed otherwise, lies 0.75 eV under this one's, so the barrier from there is that much higher.", "HSE06": 0.14, "HISS": 0.1, "r²SCAN": 0.18, "RPBE": 0.23}, {"member": "a dangling bond on Si, backed by two Si and one O, at H114, 0.5 Å into the Si from interface 4, the lower (001) face of Si under SiO₂", "note": "In r²SCAN the end lies under 0.03 eV below the top, and so is hardly a minimum. In r²SCAN another route's end, with the products placed otherwise, lies 0.60 eV under this one's, so the barrier from there is that much higher.", "HSE06": 0.05, "HISS": 0.09, "r²SCAN": 0.01, "RPBE": 0.0}], "agreement": {"margin": 0.05, "all methods": {"on_each_member's_sign": {"agree": 2, "disagree": 0, "too_close_to_tell": 1}, "on_each_pair's_order": {"agree": 1, "disagree": 1, "too_close_to_tell": 1}}, "HISS against HSE06": {"on_each_member's_sign": {"agree": 2, "disagree": 0, "too_close_to_tell": 1}, "on_each_pair's_order": {"agree": 1, "disagree": 0, "too_close_to_tell": 2}, "mean_difference": -0.00667, "mean_absolute_difference_as_percent_of_the_mean_size": 27.0, "mean_absolute_difference_in_changes_between_members_as_percent_of_their_mean_size": 61.5}, "r²SCAN against HSE06": {"on_each_member's_sign": {"agree": 2, "disagree": 0, "too_close_to_tell": 1}, "on_each_pair's_order": {"agree": 2, "disagree": 0, "too_close_to_tell": 1}, "mean_difference": 0.0, "mean_absolute_difference_as_percent_of_the_mean_size": 21.6, "mean_absolute_difference_in_changes_between_members_as_percent_of_their_mean_size": 61.5}, "RPBE against HSE06": {"on_each_member's_sign": {"agree": 2, "disagree": 0, "too_close_to_tell": 1}, "on_each_pair's_order": {"agree": 2, "disagree": 0, "too_close_to_tell": 1}, "mean_difference": 0.01, "mean_absolute_difference_as_percent_of_the_mean_size": 40.5, "mean_absolute_difference_in_changes_between_members_as_percent_of_their_mean_size": 107.7}}}, {"quantity": "the reaction energy, in eV", "methods_and_checks": ["Plane-wave PAW DFT, with waves that fade out about a cutoff of 510 eV and end at 561, the one k-point (¼, ¼, ¼) and 0.01 eV of Gaussian smearing. A learned potential proposed each route, and r²SCAN and HSE06 each relaxed its ends and its elastic band, unless a member's note says otherwise. The other hybrids are single points on HSE06's path, and the other functionals on r²SCAN's. Each member has its own lowest route, so the partner atoms can differ, as well as what the series changes. A route has a start and an end. Each is this route's own local minimum, with the reactants or the products side by side, and their lowest form can lie well under it. Against 10 measured activation energies of H₂'s reaction with dangling bonds and of the H's loss, with zero-point terms, HSE06 was 0.35 eV off on average (16% of their size). That missed our marks, but beat predicting no change between like cases. The others' mean misses were: HISS 0.36 eV (17%), r²SCAN 0.39 eV (18%). At the Si and Ge of a channel, its barriers counted from H₂ in the gas were on average 0.33 eV too low (21%), and its energies to free an H atom 0.48 eV too high (18%). Some of the measured barriers count from H₂ dissolved in the oxide, which could move that first error by 0.1 eV (6%) either way. Those are all in Si, SiGe, SiC or SiO₂, and no other material's, passivant's or step's energy was checked."], "members": [{"member": "a dangling bond on Si, backed by three Si, at H116, 0.6 Å into the Si from interface 4, the lower (001) face of Si under SiO₂", "note": "In r²SCAN another route's end, with the products placed otherwise, lies 0.39 eV under this one's, so the barrier from there is that much higher.", "HSE06": 2.04, "HISS": 2.27, "r²SCAN": 2.1, "RPBE": 1.89}, {"member": "a dangling bond on Si, backed by two Si and one O, at H102, 0.6 Å into the Si from interface 1, the upper (001) face of Si under SiO₂", "note": "In r²SCAN another route's end, with the products placed otherwise, lies 0.75 eV under this one's, so the barrier from there is that much higher.", "HSE06": 3.14, "HISS": 3.42, "r²SCAN": 3.14, "RPBE": 2.82}, {"member": "a dangling bond on Si, backed by two Si and one O, at H114, 0.5 Å into the Si from interface 4, the lower (001) face of Si under SiO₂", "note": "In r²SCAN the end lies under 0.03 eV below the top, and so is hardly a minimum. In r²SCAN another route's end, with the products placed otherwise, lies 0.60 eV under this one's, so the barrier from there is that much higher.", "HSE06": 2.6, "HISS": 2.84, "r²SCAN": 2.63, "RPBE": 2.34}], "agreement": {"margin": 0.05, "all methods": {"on_each_member's_sign": {"agree": 3, "disagree": 0}, "on_each_pair's_order": {"agree": 3, "disagree": 0}}, "HISS against HSE06": {"on_each_member's_sign": {"agree": 3, "disagree": 0}, "on_each_pair's_order": {"agree": 3, "disagree": 0}, "mean_difference": 0.25, "mean_absolute_difference_as_percent_of_the_mean_size": 9.6, "mean_absolute_difference_in_changes_between_members_as_percent_of_their_mean_size": 4.5}, "r²SCAN against HSE06": {"on_each_member's_sign": {"agree": 3, "disagree": 0}, "on_each_pair's_order": {"agree": 3, "disagree": 0}, "mean_difference": 0.03, "mean_absolute_difference_as_percent_of_the_mean_size": 1.2, "mean_absolute_difference_in_changes_between_members_as_percent_of_their_mean_size": 5.5}, "RPBE against HSE06": {"on_each_member's_sign": {"agree": 3, "disagree": 0}, "on_each_pair's_order": {"agree": 3, "disagree": 0}, "mean_difference": -0.243, "mean_absolute_difference_as_percent_of_the_mean_size": 9.4, "mean_absolute_difference_in_changes_between_members_as_percent_of_their_mean_size": 15.5}}}, {"quantity": "the top's height over the separated reactants, with the site neutral, any molecule in the gas and any carrier at the band edge of Si, in eV", "methods_and_checks": ["Plane-wave PAW DFT, with waves that fade out about a cutoff of 510 eV and end at 561, the one k-point (¼, ¼, ¼) and 0.01 eV of Gaussian smearing. A learned potential proposed each route, and r²SCAN and HSE06 each relaxed its ends and its elastic band, unless a member's note says otherwise. The other hybrids are single points on HSE06's path, and the other functionals on r²SCAN's. Each member has its own lowest route, so the partner atoms can differ, as well as what the series changes. A route has a start and an end. Each is this route's own local minimum, with the reactants or the products side by side, and their lowest form can lie well under it. Against 10 measured activation energies of H₂'s reaction with dangling bonds and of the H's loss, with zero-point terms, HSE06 was 0.35 eV off on average (16% of their size). That missed our marks, but beat predicting no change between like cases. The others' mean misses were: HISS 0.36 eV (17%), r²SCAN 0.39 eV (18%). At the Si and Ge of a channel, its barriers counted from H₂ in the gas were on average 0.33 eV too low (21%), and its energies to free an H atom 0.48 eV too high (18%). Some of the measured barriers count from H₂ dissolved in the oxide, which could move that first error by 0.1 eV (6%) either way. Those are all in Si, SiGe, SiC or SiO₂, and no other material's, passivant's or step's energy was checked."], "members": [{"member": "a dangling bond on Si, backed by three Si, at H116, 0.6 Å into the Si from interface 4, the lower (001) face of Si under SiO₂", "note": "In r²SCAN another route's end, with the products placed otherwise, lies 0.39 eV under this one's, so the barrier from there is that much higher.", "HSE06": 2.22, "HISS": 2.44, "r²SCAN": 2.28, "RPBE": 2.06}, {"member": "a dangling bond on Si, backed by two Si and one O, at H102, 0.6 Å into the Si from interface 1, the upper (001) face of Si under SiO₂", "note": "In r²SCAN another route's end, with the products placed otherwise, lies 0.75 eV under this one's, so the barrier from there is that much higher.", "HSE06": 3.28, "HISS": 3.51, "r²SCAN": 3.32, "RPBE": 3.05}, {"member": "a dangling bond on Si, backed by two Si and one O, at H114, 0.5 Å into the Si from interface 4, the lower (001) face of Si under SiO₂", "note": "In r²SCAN the end lies under 0.03 eV below the top, and so is hardly a minimum. In r²SCAN another route's end, with the products placed otherwise, lies 0.60 eV under this one's, so the barrier from there is that much higher.", "HSE06": 2.64, "HISS": 2.93, "r²SCAN": 2.64, "RPBE": 2.34}], "agreement": {"margin": 0.05, "all methods": {"on_each_member's_sign": {"agree": 3, "disagree": 0}, "on_each_pair's_order": {"agree": 3, "disagree": 0}}, "HISS against HSE06": {"on_each_member's_sign": {"agree": 3, "disagree": 0}, "on_each_pair's_order": {"agree": 3, "disagree": 0}, "mean_difference": 0.247, "mean_absolute_difference_as_percent_of_the_mean_size": 9.1, "mean_absolute_difference_in_changes_between_members_as_percent_of_their_mean_size": 6.6}, "r²SCAN against HSE06": {"on_each_member's_sign": {"agree": 3, "disagree": 0}, "on_each_pair's_order": {"agree": 3, "disagree": 0}, "mean_difference": 0.0333, "mean_absolute_difference_as_percent_of_the_mean_size": 1.2, "mean_absolute_difference_in_changes_between_members_as_percent_of_their_mean_size": 5.7}, "RPBE against HSE06": {"on_each_member's_sign": {"agree": 3, "disagree": 0}, "on_each_pair's_order": {"agree": 3, "disagree": 0}, "mean_difference": -0.23, "mean_absolute_difference_as_percent_of_the_mean_size": 8.5, "mean_absolute_difference_in_changes_between_members_as_percent_of_their_mean_size": 13.2}}}]}